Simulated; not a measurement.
{"material": "amorphous Si₀.₇Tm₀.₃O₁.₈₅ on GaN", "family": "amorphous insulators on GaN and silicon carbide", "design": {"channel": "GaN", "host": "Si", "guest": "Tm", "share": 0.3, "nitrogen": 0}, "what": "one periodic stack of amorphous Si₀.₇Tm₀.₃O₁.₈₅ and GaN(0001), with two interfaces", "formula": "Ga120Tm12H18N120O83Si28", "method": "Quenched from the melt with the learned potential PET-MAD, and partly relaxed in r²SCAN (our DFT code) with the channel's inner planes held. The barriers use this stack's line-up, HSE06 edges for the channel, and dielectric-dependent PBE0 edges for the vibrating glass. The channel is two mirrored halves, whose backs are capped with hydrogen and face each other across a gap.", "check_against_measurements": {"summary": "Barriers for holes were compared with 18 photoemission values from three groups, mostly of simple oxides on GaN. A change of insulator within one group's values was 0.63 eV off, against 1.03 eV for predicting no change, but among the metal oxides alone it was hardly better than predicting no change. Barriers for electrons failed the same check (1.6 eV off, no better than no change), and oxynitrides, the interface's own dipole and the other properties are unchecked.", "properties": {"barrier for holes": {"bar": "missed, with an error in a change of 0.63 eV, where 0.5 was allowed and predicting no change gives 1.03", "least_change_taken_as_resolved": "0.65 eV"}}, "failed": {"barrier for electrons": "an error in a change of 1.63 eV, against a bar of 0.50 and 1.60 for predicting no change"}}, "known_limit": "Against 12 measured cases on GaN and SiC, ten of this method's conduction edges were within about 0.8 eV, as often high as low. MgO's was about 3 eV too low, and that of an oxide of Al and Ti 1.5 eV too high. So a change in the barrier for electrons between insulators was no better than predicting none. Where our DFT code holds a lanthanide's 4f shell in the core, it uses pslibrary's PAW files with an added f projector. That projector was set by agreement with VASP, so a repeat in VASP isn't wholly independent.", "caveats": ["The learned potential treated Tm as Lu. DFT has Tm with its 4f shell in the core, so the edges leave out any 4f levels.", "By our own rule, a cell is partly crystallised if its cations' strongest Bragg peak is over half a perfect crystal's. Glassy ones have 0.15 to 0.4 of it, and some lie between.", "The hybrid's gaps of these glasses can miss those of real films by about 2 eV either way. Silica's is 9.9 eV against a measured 8.9 (Afanas'ev and Stesmans, 2000), and MgO's barriers on GaN are 2.3 eV for holes and 0.1 for electrons, against a measured 1.2 and 2.8 (Supardan and colleagues, 2019)."], "against_photoemission": "This very pair wasn't compared. In the check's SiO₂ on GaN, the barrier for holes is within 0.1 eV of the median of 2 series of measurements (whose values span 1.2 eV). This design may miss by another amount.", "quench_ps": 13.8, "partly_crystallised": false, "strongest_bragg_peak_of_the_cations": 0.3, "barriers_ev": {"electrons": 3.934, "holes": 1.03}, "r2scan_gap_at_one_k_point_ev": 1.765, "largest_force_left_ev_angstrom": 0.054, "structure_from_learned_potential": {"lattice_angstrom": [[9.567, 5.524, 0.0], [-9.567, 5.524, 0.0], [0.0, 0.0, 46.483]], "sites_fractional": [["Ga", 0.0046, 0.5092, 0.6016], ["Ga", 0.1677, 0.8353, 0.6005], ["Ga", 0.0022, 0.0013, 0.5977], ["Ga", 0.1651, 0.3351, 0.6024], ["Ga", 0.3443, 0.6801, 0.6033], ["Ga", 0.3369, 0.1685, 0.6051], ["Ga", 0.5087, 0.506, 0.6064], ["Ga", 0.6715, 0.8355, 0.6019], ["Ga", 0.5053, 0.0097, 0.6053], ["Ga", 0.6755, 0.3394, 0.6052], ["Ga", 0.8337, 0.6699, 0.5999], ["Ga", 0.8304, 0.1646, 0.605], ["N", 0.1749, 0.6723, 0.5888], ["N", 0.3353, 0.0039, 0.5899], ["N", 0.173, 0.1705, 0.5889], ["N", 0.3375, 0.5047, 0.5924], ["N", 0.51, 0.8462, 0.589], ["N", 0.5038, 0.335, 0.5924], ["N", 0.6656, 0.6676, 0.5884], ["N", 0.8376, 0.0055, 0.5888], ["N", 0.6712, 0.1731, 0.59], ["N", 0.8341, 0.5032, 0.5884], ["N", 0.003, 0.8358, 0.5868], ["N", 0.997, 0.335, 0.5907], ["Ga", 0.1681, 0.6672, 0.5471], ["Ga", 0.3346, 0.0013, 0.5478], ["Ga", 0.169, 0.1677, 0.547], ["Ga", 0.335, 0.5013, 0.5487], ["Ga", 0.5014, 0.8359, 0.5476], ["Ga", 0.501, 0.3337, 0.549], ["Ga", 0.6657, 0.6663, 0.5471], ["Ga", 0.8327, 0.001, 0.5469], ["Ga", 0.667, 0.1674, 0.5482], ["Ga", 0.8325, 0.4993, 0.5471], ["Ga", 0.0004, 0.833, 0.5457], ["Ga", 0.9985, 0.3326, 0.548], ["N", 0.0, 0.5, 0.534], ["N", 0.1667, 0.8333, 0.534], ["N", 0.0, 0.0, 0.534], ["N", 0.1667, 0.3333, 0.534], ["N", 0.3333, 0.6667, 0.534], ["N", 0.3333, 0.1667, 0.534], ["N", 0.5, 0.5, 0.534], ["N", 0.6667, 0.8333, 0.534], ["N", 0.5, 0.0, 0.534], ["N", 0.6667, 0.3333, 0.534], ["N", 0.8333, 0.6667, 0.534], ["N", 0.8333, 0.1667, 0.534], ["Ga", 0.0, 0.5, 0.4919], ["Ga", 0.1667, 0.8333, 0.4919], ["Ga", 0.0, 0.0, 0.4919], ["Ga", 0.1667, 0.3333, 0.4919], ["Ga", 0.3333, 0.6667, 0.4919], ["Ga", 0.3333, 0.1667, 0.4919], ["Ga", 0.5, 0.5, 0.4919], ["Ga", 0.6667, 0.8333, 0.4919], ["Ga", 0.5, 0.0, 0.4919], ["Ga", 0.6667, 0.3333, 0.4919], ["Ga", 0.8333, 0.6667, 0.4919], ["Ga", 0.8333, 0.1667, 0.4919], ["N", 0.1667, 0.6667, 0.4781], ["N", 0.3333, 1.0, 0.4781], ["N", 0.1667, 0.1667, 0.4781], ["N", 0.3333, 0.5, 0.4781], ["N", 0.5, 0.8333, 0.4781], ["N", 0.5, 0.3333, 0.4781], ["N", 0.6667, 0.6667, 0.4781], ["N", 0.8333, 1.0, 0.4781], ["N", 0.6667, 0.1667, 0.4781], ["N", 0.8333, 0.5, 0.4781], ["N", 0.0, 0.8333, 0.4781], ["N", 1.0, 0.3333, 0.4781], ["Ga", 0.1667, 0.6667, 0.436], ["Ga", 0.3333, 1.0, 0.436], ["Ga", 0.1667, 0.1667, 0.436], ["Ga", 0.3333, 0.5, 0.436], ["Ga", 0.5, 0.8333, 0.436], ["Ga", 0.5, 0.3333, 0.436], ["Ga", 0.6667, 0.6667, 0.436], ["Ga", 0.8333, 1.0, 0.436], ["Ga", 0.6667, 0.1667, 0.436], ["Ga", 0.8333, 0.5, 0.436], ["Ga", 0.0, 0.8333, 0.436], ["Ga", 1.0, 0.3333, 0.436], ["N", 0.0, 0.5, 0.4222], ["N", 0.1667, 0.8333, 0.4222], ["N", 0.0, 0.0, 0.4222], ["N", 0.1667, 0.3333, 0.4222], ["N", 0.3333, 0.6667, 0.4222], ["N", 0.3333, 0.1667, 0.4222], ["N", 0.5, 0.5, 0.4222], ["N", 0.6667, 0.8333, 0.4222], ["N", 0.5, 0.0, 0.4222], ["N", 0.6667, 0.3333, 0.4222], ["N", 0.8333, 0.6667, 0.4222], ["N", 0.8333, 0.1667, 0.4222], ["Ga", 0.0, 0.5, 0.3801], ["Ga", 0.1667, 0.8333, 0.3801], ["Ga", 0.0, 0.0, 0.3801], ["Ga", 0.1667, 0.3333, 0.3801], ["Ga", 0.3333, 0.6667, 0.3801], ["Ga", 0.3333, 0.1667, 0.3801], ["Ga", 0.5, 0.5, 0.3801], ["Ga", 0.6667, 0.8333, 0.3801], ["Ga", 0.5, 0.0, 0.3801], ["Ga", 0.6667, 0.3333, 0.3801], ["Ga", 0.8333, 0.6667, 0.3801], ["Ga", 0.8333, 0.1667, 0.3801], ["N", 0.1667, 0.6667, 0.3663], ["N", 0.3333, 1.0, 0.3663], ["N", 0.1667, 0.1667, 0.3663], ["N", 0.3333, 0.5, 0.3663], ["N", 0.5, 0.8333, 0.3663], ["N", 0.5, 0.3333, 0.3663], ["N", 0.6667, 0.6667, 0.3663], ["N", 0.8333, 1.0, 0.3663], ["N", 0.6667, 0.1667, 0.3663], ["N", 0.8333, 0.5, 0.3663], ["N", 0.0, 0.8333, 0.3663], ["N", 1.0, 0.3333, 0.3663], ["H", 0.3333, 1.0, 0.3444], ["H", 0.1667, 0.1667, 0.3444], ["H", 0.3333, 0.5, 0.3444], ["H", 0.5, 0.8333, 0.3444], ["H", 0.6667, 0.6667, 0.3444], ["H", 0.6667, 0.1667, 0.3444], ["H", 0.8333, 0.5, 0.3444], ["H", 0.0, 0.8333, 0.3444], ["H", 1.0, 0.3333, 0.3444], ["Ga", 0.9952, 0.4966, 0.0016], ["Ga", 0.1702, 0.8345, 0.002], ["Ga", 0.997, 0.9999, 0.0011], ["Ga", 0.1739, 0.335, 0.9971], ["Ga", 0.3263, 0.666, 0.9978], ["Ga", 0.3377, 0.1701, 0.0014], ["Ga", 0.497, 0.5008, 0.0019], ["Ga", 0.6662, 0.8336, 0.0006], ["Ga", 0.5022, 0.0029, 0.0006], ["Ga", 0.6697, 0.3347, 0.0032], ["Ga", 0.8254, 0.6616, 0.0012], ["Ga", 0.8355, 0.1678, 0.9995], ["N", 0.163, 0.665, 0.0142], ["N", 0.3343, 0.0027, 0.0145], ["N", 0.1675, 0.166, 0.0126], ["N", 0.33, 0.5034, 0.0134], ["N", 0.4962, 0.8316, 0.0121], ["N", 0.5001, 0.3358, 0.0152], ["N", 0.662, 0.6672, 0.0148], ["N", 0.8319, 0.9992, 0.0147], ["N", 0.6705, 0.1654, 0.0149], ["N", 0.8325, 0.5016, 0.0157], ["N", 0.9997, 0.8329, 0.013], ["N", 0.0056, 0.3316, 0.0128], ["Ga", 0.1665, 0.666, 0.0561], ["Ga", 0.3338, 0.0007, 0.0564], ["Ga", 0.1669, 0.1673, 0.0555], ["Ga", 0.332, 0.5005, 0.0555], ["Ga", 0.4991, 0.8325, 0.0552], ["Ga", 0.5001, 0.3339, 0.0567], ["Ga", 0.666, 0.6669, 0.0564], ["Ga", 0.8329, 0.0001, 0.0562], ["Ga", 0.6677, 0.166, 0.0563], ["Ga", 0.8336, 0.5004, 0.0569], ["Ga", 0.9999, 0.8332, 0.0558], ["Ga", 0.0011, 0.3324, 0.0552], ["N", 0.0, 0.5, 0.0696], ["N", 0.1667, 0.8333, 0.0696], ["N", 0.0, 0.0, 0.0696], ["N", 0.1667, 0.3333, 0.0696], ["N", 0.3333, 0.6667, 0.0696], ["N", 0.3333, 0.1667, 0.0696], ["N", 0.5, 0.5, 0.0696], ["N", 0.6667, 0.8333, 0.0696], ["N", 0.5, 0.0, 0.0696], ["N", 0.6667, 0.3333, 0.0696], ["N", 0.8333, 0.6667, 0.0696], ["N", 0.8333, 0.1667, 0.0696], ["Ga", 0.0, 0.5, 0.1117], ["Ga", 0.1667, 0.8333, 0.1117], ["Ga", 0.0, 0.0, 0.1117], ["Ga", 0.1667, 0.3333, 0.1117], ["Ga", 0.3333, 0.6667, 0.1117], ["Ga", 0.3333, 0.1667, 0.1117], ["Ga", 0.5, 0.5, 0.1117], ["Ga", 0.6667, 0.8333, 0.1117], ["Ga", 0.5, 0.0, 0.1117], ["Ga", 0.6667, 0.3333, 0.1117], ["Ga", 0.8333, 0.6667, 0.1117], ["Ga", 0.8333, 0.1667, 0.1117], ["N", 0.1667, 0.6667, 0.1255], ["N", 0.3333, 1.0, 0.1255], ["N", 0.1667, 0.1667, 0.1255], ["N", 0.3333, 0.5, 0.1255], ["N", 0.5, 0.8333, 0.1255], ["N", 0.5, 0.3333, 0.1255], ["N", 0.6667, 0.6667, 0.1255], ["N", 0.8333, 1.0, 0.1255], ["N", 0.6667, 0.1667, 0.1255], ["N", 0.8333, 0.5, 0.1255], ["N", 0.0, 0.8333, 0.1255], ["N", 1.0, 0.3333, 0.1255], ["Ga", 0.1667, 0.6667, 0.1676], ["Ga", 0.3333, 1.0, 0.1676], ["Ga", 0.1667, 0.1667, 0.1676], ["Ga", 0.3333, 0.5, 0.1676], ["Ga", 0.5, 0.8333, 0.1676], ["Ga", 0.5, 0.3333, 0.1676], ["Ga", 0.6667, 0.6667, 0.1676], ["Ga", 0.8333, 1.0, 0.1676], ["Ga", 0.6667, 0.1667, 0.1676], ["Ga", 0.8333, 0.5, 0.1676], ["Ga", 0.0, 0.8333, 0.1676], ["Ga", 1.0, 0.3333, 0.1676], ["N", 0.0, 0.5, 0.1814], ["N", 0.1667, 0.8333, 0.1814], ["N", 0.0, 0.0, 0.1814], ["N", 0.1667, 0.3333, 0.1814], ["N", 0.3333, 0.6667, 0.1814], ["N", 0.3333, 0.1667, 0.1814], ["N", 0.5, 0.5, 0.1814], ["N", 0.6667, 0.8333, 0.1814], ["N", 0.5, 0.0, 0.1814], ["N", 0.6667, 0.3333, 0.1814], ["N", 0.8333, 0.6667, 0.1814], ["N", 0.8333, 0.1667, 0.1814], ["Ga", 0.0, 0.5, 0.2235], ["Ga", 0.1667, 0.8333, 0.2235], ["Ga", 0.0, 0.0, 0.2235], ["Ga", 0.1667, 0.3333, 0.2235], ["Ga", 0.3333, 0.6667, 0.2235], ["Ga", 0.3333, 0.1667, 0.2235], ["Ga", 0.5, 0.5, 0.2235], ["Ga", 0.6667, 0.8333, 0.2235], ["Ga", 0.5, 0.0, 0.2235], ["Ga", 0.6667, 0.3333, 0.2235], ["Ga", 0.8333, 0.6667, 0.2235], ["Ga", 0.8333, 0.1667, 0.2235], ["N", 0.1667, 0.6667, 0.2373], ["N", 0.3333, 1.0, 0.2373], ["N", 0.1667, 0.1667, 0.2373], ["N", 0.3333, 0.5, 0.2373], ["N", 0.5, 0.8333, 0.2373], ["N", 0.5, 0.3333, 0.2373], ["N", 0.6667, 0.6667, 0.2373], ["N", 0.8333, 1.0, 0.2373], ["N", 0.6667, 0.1667, 0.2373], ["N", 0.8333, 0.5, 0.2373], ["N", 0.0, 0.8333, 0.2373], ["N", 1.0, 0.3333, 0.2373], ["H", 0.3333, 1.0, 0.2592], ["H", 0.1667, 0.1667, 0.2592], ["H", 0.3333, 0.5, 0.2592], ["H", 0.5, 0.8333, 0.2592], ["H", 0.6667, 0.6667, 0.2592], ["H", 0.6667, 0.1667, 0.2592], ["H", 0.8333, 0.5, 0.2592], ["H", 0.0, 0.8333, 0.2592], ["H", 1.0, 0.3333, 0.2592], ["O", 0.6821, 0.1176, 0.823], ["Si", 0.8339, 0.1855, 0.8385], ["O", 0.7895, 0.4603, 0.9177], ["Tm", 0.1969, 0.7071, 0.7305], ["O", 0.4765, 0.4942, 0.9623], ["O", 0.5782, 0.9119, 0.678], ["O", 0.6416, 0.7523, 0.8209], ["O", 0.7014, 0.834, 0.6406], ["O", 0.3872, 0.2089, 0.9594], ["O", 0.2239, 0.6289, 0.775], ["Si", 0.3772, 0.0447, 0.73], ["O", 0.0601, 0.6439, 0.9263], ["O", 0.2124, 0.5228, 0.8907], ["O", 0.9968, 0.2427, 0.7168], ["O", 0.7912, 0.0481, 0.8611], ["O", 0.8487, 0.0082, 0.686], ["Tm", 0.026, 0.5274, 0.8663], ["O", 0.7313, 0.3595, 0.6446], ["O", 0.3846, 0.7525, 0.6397], ["O", 0.0101, 0.558, 0.6391], ["O", 0.2485, 0.8973, 0.7668], ["Si", 0.0883, 0.2844, 0.8007], ["Tm", 0.9864, 0.8094, 0.9419], ["O", 0.6893, 0.8486, 0.96], ["Si", 0.3824, 0.3472, 0.9426], ["O", 0.3208, 0.8366, 0.9132], ["Tm", 0.52, 0.1653, 0.8461], ["Si", 0.8829, 0.6778, 0.7714], ["Si", 0.384, 0.8992, 0.8812], ["Si", 0.5239, 0.1774, 0.9504], ["O", 0.914, 0.3503, 0.6751], ["O", 0.5536, 0.5142, 0.6441], ["Si", 0.3753, 0.6177, 0.8809], ["O", 0.9668, 0.9829, 0.9603], ["Si", 0.9794, 0.0949, 0.7081], ["O", 0.1262, 0.1931, 0.7807], ["Si", 0.9304, 0.345, 0.7117], ["O", 0.9893, 0.0014, 0.7319], ["O", 0.3195, 0.1508, 0.7385], ["O", 0.9475, 0.4507, 0.9645], ["O", 0.1815, 0.8396, 0.9614], ["O", 0.9887, 0.8192, 0.6862], ["Tm", 0.1186, 0.0164, 0.7656], ["Tm", 0.1252, 0.3352, 0.9159], ["O", 0.9579, 0.1795, 0.8214], ["O", 0.9208, 0.91, 0.8649], ["O", 0.4047, 0.7576, 0.7387], ["O", 0.2852, 0.6673, 0.9588], ["Si", 0.5677, 0.5665, 0.6772], ["O", 0.4617, 0.1223, 0.6978], ["O", 0.971, 0.8307, 0.7837], ["O", 0.1269, 0.1474, 0.6871], ["O", 0.7667, 0.101, 0.6434], ["O", 0.6551, 0.3064, 0.9651], ["Si", 0.949, 0.7968, 0.8824], ["Si", 0.9302, 0.4743, 0.9315], ["O", 0.1177, 0.2734, 0.6397], ["Si", 0.4352, 0.7509, 0.6725], ["O", 0.0471, 0.1636, 0.886], ["O", 0.4801, 0.6304, 0.7778], ["O", 0.0832, 0.9113, 0.9026], ["Si", 0.3685, 0.402, 0.835], ["Si", 0.7299, 0.9585, 0.6616], ["O", 0.0158, 0.9919, 0.6407], ["O", 0.4931, 0.0495, 0.7521], ["O", 0.7199, 0.6116, 0.7821], ["Si", 0.5959, 0.6222, 0.7993], ["O", 0.8043, 0.6619, 0.9627], ["Si", 0.6323, 0.3629, 0.9043], ["O", 0.8253, 0.9812, 0.9137], ["Si", 0.0727, 0.5438, 0.7929], ["Si", 0.8848, 0.467, 0.6604], ["O", 0.3046, 0.747, 0.6884], ["Si", 0.3973, 0.7116, 0.771], ["Tm", 0.5855, 0.897, 0.835], ["O", 0.6253, 0.3525, 0.8706], ["O", 0.8553, 0.5474, 0.6858], ["Tm", 0.3551, 0.2427, 0.6978], ["O", 0.9617, 0.5856, 0.7785], ["O", 0.8636, 0.7086, 0.6379], ["O", 0.3443, 0.2541, 0.8479], ["O", 0.1029, 0.5823, 0.8258], ["O", 0.9646, 0.3796, 0.9113], ["O", 0.7641, 0.2549, 0.7171], ["O", 0.2916, 0.1668, 0.6468], ["Si", 0.8552, 0.6792, 0.7014], ["O", 0.038, 0.499, 0.7223], ["O", 0.4083, 0.5256, 0.8588], ["Tm", 0.2205, 0.1152, 0.8812], ["O", 0.5121, 0.4351, 0.6981], ["O", 0.4636, 0.6294, 0.6808], ["O", 0.8275, 0.7284, 0.9074], ["O", 0.4927, 0.062, 0.6422], ["O", 0.8821, 0.6784, 0.7352], ["O", 0.4894, 0.6703, 0.9059], ["Tm", 0.6365, 0.6507, 0.9311], ["Si", 0.1375, 0.1515, 0.6522], ["O", 0.5044, 0.4673, 0.8141], ["O", 0.248, 0.9144, 0.7128], ["O", 0.9739, 0.6863, 0.8664], ["O", 0.0308, 0.3823, 0.7865], ["O", 0.5471, 0.1981, 0.9163], ["O", 0.2256, 0.3827, 0.8207], ["O", 0.5427, 0.0057, 0.8717], ["O", 0.1465, 0.8555, 0.6407], ["O", 0.8433, 0.135, 0.9605], ["O", 0.5418, 0.4251, 0.9207], ["Si", 0.4028, 0.9699, 0.7816], ["O", 0.3172, 0.9924, 0.8695], ["Tm", 0.6667, 0.1833, 0.6766], ["Si", 0.2236, 0.7454, 0.9398], ["Si", 0.8956, 0.0255, 0.8815], ["O", 0.4848, 0.0267, 0.9621], ["O", 0.8769, 0.3285, 0.8537], ["O", 0.7181, 0.6826, 0.6907], ["Tm", 0.3215, 0.9289, 0.6691], ["Si", 0.9962, 0.834, 0.6519], ["O", 0.3778, 0.7574, 0.8644], ["Si", 0.8278, 0.9922, 0.9484], ["O", 0.4522, 0.8528, 0.793], ["O", 0.2203, 0.3286, 0.9581], ["O", 0.2914, 0.2763, 0.913], ["O", 0.4194, 0.0664, 0.8081]]}, "structure_after_r2scan": {"lattice_angstrom": [[9.567, 5.524, 0.0], [-9.567, 5.524, 0.0], [0.0, 0.0, 46.483]], "sites_fractional": [["Ga", 0.0033, 0.5061, 0.6018], ["Ga", 0.1667, 0.834, 0.6014], ["Ga", 0.9997, 0.9982, 0.5984], ["Ga", 0.16, 0.3299, 0.6027], ["Ga", 0.341, 0.6726, 0.6032], ["Ga", 0.3339, 0.1669, 0.6057], ["Ga", 0.5072, 0.5027, 0.6052], ["Ga", 0.668, 0.8318, 0.6025], ["Ga", 0.5022, 0.0078, 0.6053], ["Ga", 0.6758, 0.3397, 0.6053], ["Ga", 0.8316, 0.6679, 0.6006], ["Ga", 0.8254, 0.159, 0.6066], ["N", 0.1737, 0.671, 0.5891], ["N", 0.3325, 0.0027, 0.59], ["N", 0.1699, 0.1672, 0.5889], ["N", 0.3341, 0.4983, 0.5919], ["N", 0.5059, 0.8423, 0.5896], ["N", 0.5024, 0.3315, 0.5921], ["N", 0.6652, 0.6666, 0.5881], ["N", 0.8349, 0.0027, 0.5894], ["N", 0.6695, 0.1712, 0.5905], ["N", 0.8344, 0.5029, 0.5885], ["N", 0.0021, 0.834, 0.5872], ["N", 0.9929, 0.3308, 0.5907], ["Ga", 0.168, 0.6674, 0.5474], ["Ga", 0.334, 0.0012, 0.5481], ["Ga", 0.1686, 0.1673, 0.5473], ["Ga", 0.3341, 0.5, 0.5486], ["Ga", 0.5011, 0.8356, 0.548], ["Ga", 0.5006, 0.3327, 0.549], ["Ga", 0.6661, 0.6666, 0.5471], ["Ga", 0.8325, 0.0011, 0.5474], ["Ga", 0.6672, 0.1674, 0.5487], ["Ga", 0.8326, 0.4995, 0.5473], ["Ga", 0.0004, 0.8328, 0.5462], ["Ga", 0.9977, 0.3319, 0.5483], ["N", 0.0, 0.5, 0.534], ["N", 0.1667, 0.8333, 0.534], ["N", 0.0, 0.0, 0.534], ["N", 0.1667, 0.3333, 0.534], ["N", 0.3333, 0.6667, 0.534], ["N", 0.3333, 0.1667, 0.534], ["N", 0.5, 0.5, 0.534], ["N", 0.6667, 0.8333, 0.534], ["N", 0.5, 0.0, 0.534], ["N", 0.6667, 0.3333, 0.534], ["N", 0.8333, 0.6667, 0.534], ["N", 0.8333, 0.1667, 0.534], ["Ga", 0.0, 0.5, 0.4919], ["Ga", 0.1667, 0.8333, 0.4919], ["Ga", 0.0, 0.0, 0.4919], ["Ga", 0.1667, 0.3333, 0.4919], ["Ga", 0.3333, 0.6667, 0.4919], ["Ga", 0.3333, 0.1667, 0.4919], ["Ga", 0.5, 0.5, 0.4919], ["Ga", 0.6667, 0.8333, 0.4919], ["Ga", 0.5, 0.0, 0.4919], ["Ga", 0.6667, 0.3333, 0.4919], ["Ga", 0.8333, 0.6667, 0.4919], ["Ga", 0.8333, 0.1667, 0.4919], ["N", 0.1667, 0.6667, 0.4781], ["N", 0.3333, 1.0, 0.4781], ["N", 0.1667, 0.1667, 0.4781], ["N", 0.3333, 0.5, 0.4781], ["N", 0.5, 0.8333, 0.4781], ["N", 0.5, 0.3333, 0.4781], ["N", 0.6667, 0.6667, 0.4781], ["N", 0.8333, 1.0, 0.4781], ["N", 0.6667, 0.1667, 0.4781], ["N", 0.8333, 0.5, 0.4781], ["N", 0.0, 0.8333, 0.4781], ["N", 1.0, 0.3333, 0.4781], ["Ga", 0.1667, 0.6667, 0.436], ["Ga", 0.3333, 1.0, 0.436], ["Ga", 0.1667, 0.1667, 0.436], ["Ga", 0.3333, 0.5, 0.436], ["Ga", 0.5, 0.8333, 0.436], ["Ga", 0.5, 0.3333, 0.436], ["Ga", 0.6667, 0.6667, 0.436], ["Ga", 0.8333, 1.0, 0.436], ["Ga", 0.6667, 0.1667, 0.436], ["Ga", 0.8333, 0.5, 0.436], ["Ga", 0.0, 0.8333, 0.436], ["Ga", 1.0, 0.3333, 0.436], ["N", 0.0, 0.5, 0.4222], ["N", 0.1667, 0.8333, 0.4222], ["N", 0.0, 0.0, 0.4222], ["N", 0.1667, 0.3333, 0.4222], ["N", 0.3333, 0.6667, 0.4222], ["N", 0.3333, 0.1667, 0.4222], ["N", 0.5, 0.5, 0.4222], ["N", 0.6667, 0.8333, 0.4222], ["N", 0.5, 0.0, 0.4222], ["N", 0.6667, 0.3333, 0.4222], ["N", 0.8333, 0.6667, 0.4222], ["N", 0.8333, 0.1667, 0.4222], ["Ga", 0.0, 0.5, 0.3801], ["Ga", 0.1667, 0.8333, 0.3801], ["Ga", 0.0, 0.0, 0.3801], ["Ga", 0.1667, 0.3333, 0.3801], ["Ga", 0.3333, 0.6667, 0.3801], ["Ga", 0.3333, 0.1667, 0.3801], ["Ga", 0.5, 0.5, 0.3801], ["Ga", 0.6667, 0.8333, 0.3801], ["Ga", 0.5, 0.0, 0.3801], ["Ga", 0.6667, 0.3333, 0.3801], ["Ga", 0.8333, 0.6667, 0.3801], ["Ga", 0.8333, 0.1667, 0.3801], ["N", 0.1667, 0.6667, 0.3663], ["N", 0.3333, 1.0, 0.3663], ["N", 0.1667, 0.1667, 0.3663], ["N", 0.3333, 0.5, 0.3663], ["N", 0.5, 0.8333, 0.3663], ["N", 0.5, 0.3333, 0.3663], ["N", 0.6667, 0.6667, 0.3663], ["N", 0.8333, 1.0, 0.3663], ["N", 0.6667, 0.1667, 0.3663], ["N", 0.8333, 0.5, 0.3663], ["N", 0.0, 0.8333, 0.3663], ["N", 1.0, 0.3333, 0.3663], ["H", 0.3333, 1.0, 0.3444], ["H", 0.1667, 0.1667, 0.3444], ["H", 0.3333, 0.5, 0.3444], ["H", 0.5, 0.8333, 0.3444], ["H", 0.6667, 0.6667, 0.3444], ["H", 0.6667, 0.1667, 0.3444], ["H", 0.8333, 0.5, 0.3444], ["H", 0.0, 0.8333, 0.3444], ["H", 1.0, 0.3333, 0.3444], ["Ga", 0.9946, 0.495, 0.0014], ["Ga", 0.1699, 0.8326, 0.0015], ["Ga", 0.9967, 0.998, 0.0007], ["Ga", 0.1733, 0.3339, 0.997], ["Ga", 0.3253, 0.6638, 0.9978], ["Ga", 0.337, 0.1685, 0.0013], ["Ga", 0.4963, 0.4988, 0.0018], ["Ga", 0.6654, 0.8322, 0.0006], ["Ga", 0.5017, 0.0014, 0.0005], ["Ga", 0.6691, 0.333, 0.0027], ["Ga", 0.8252, 0.6605, 0.001], ["Ga", 0.8356, 0.1663, 0.9992], ["N", 0.1624, 0.6635, 0.0142], ["N", 0.3336, 0.0011, 0.0144], ["N", 0.1671, 0.1646, 0.0126], ["N", 0.3296, 0.5018, 0.0135], ["N", 0.4954, 0.8302, 0.0122], ["N", 0.4997, 0.334, 0.0152], ["N", 0.6614, 0.6659, 0.0147], ["N", 0.832, 0.9978, 0.0146], ["N", 0.6706, 0.164, 0.0148], ["N", 0.8317, 0.4997, 0.0156], ["N", 1.0, 0.8317, 0.013], ["N", 0.0051, 0.3301, 0.0128], ["Ga", 0.1663, 0.6659, 0.0559], ["Ga", 0.3336, 0.0005, 0.0562], ["Ga", 0.1667, 0.167, 0.0553], ["Ga", 0.3319, 0.5003, 0.0554], ["Ga", 0.499, 0.8324, 0.0551], ["Ga", 0.5001, 0.3337, 0.0566], ["Ga", 0.6659, 0.6667, 0.0562], ["Ga", 0.8329, 0.0, 0.056], ["Ga", 0.6678, 0.1659, 0.0561], ["Ga", 0.8333, 0.5002, 0.0567], ["Ga", 1.0, 0.8331, 0.0555], ["Ga", 0.0011, 0.3322, 0.0551], ["N", 0.0, 0.5, 0.0696], ["N", 0.1667, 0.8333, 0.0696], ["N", 0.0, 0.0, 0.0696], ["N", 0.1667, 0.3333, 0.0696], ["N", 0.3333, 0.6667, 0.0696], ["N", 0.3333, 0.1667, 0.0696], ["N", 0.5, 0.5, 0.0696], ["N", 0.6667, 0.8333, 0.0696], ["N", 0.5, 0.0, 0.0696], ["N", 0.6667, 0.3333, 0.0696], ["N", 0.8333, 0.6667, 0.0696], ["N", 0.8333, 0.1667, 0.0696], ["Ga", 0.0, 0.5, 0.1117], ["Ga", 0.1667, 0.8333, 0.1117], ["Ga", 0.0, 0.0, 0.1117], ["Ga", 0.1667, 0.3333, 0.1117], ["Ga", 0.3333, 0.6667, 0.1117], ["Ga", 0.3333, 0.1667, 0.1117], ["Ga", 0.5, 0.5, 0.1117], ["Ga", 0.6667, 0.8333, 0.1117], ["Ga", 0.5, 0.0, 0.1117], ["Ga", 0.6667, 0.3333, 0.1117], ["Ga", 0.8333, 0.6667, 0.1117], ["Ga", 0.8333, 0.1667, 0.1117], ["N", 0.1667, 0.6667, 0.1255], ["N", 0.3333, 1.0, 0.1255], ["N", 0.1667, 0.1667, 0.1255], ["N", 0.3333, 0.5, 0.1255], ["N", 0.5, 0.8333, 0.1255], ["N", 0.5, 0.3333, 0.1255], ["N", 0.6667, 0.6667, 0.1255], ["N", 0.8333, 1.0, 0.1255], ["N", 0.6667, 0.1667, 0.1255], ["N", 0.8333, 0.5, 0.1255], ["N", 0.0, 0.8333, 0.1255], ["N", 1.0, 0.3333, 0.1255], ["Ga", 0.1667, 0.6667, 0.1676], ["Ga", 0.3333, 1.0, 0.1676], ["Ga", 0.1667, 0.1667, 0.1676], ["Ga", 0.3333, 0.5, 0.1676], ["Ga", 0.5, 0.8333, 0.1676], ["Ga", 0.5, 0.3333, 0.1676], ["Ga", 0.6667, 0.6667, 0.1676], ["Ga", 0.8333, 1.0, 0.1676], ["Ga", 0.6667, 0.1667, 0.1676], ["Ga", 0.8333, 0.5, 0.1676], ["Ga", 0.0, 0.8333, 0.1676], ["Ga", 1.0, 0.3333, 0.1676], ["N", 0.0, 0.5, 0.1814], ["N", 0.1667, 0.8333, 0.1814], ["N", 0.0, 0.0, 0.1814], ["N", 0.1667, 0.3333, 0.1814], ["N", 0.3333, 0.6667, 0.1814], ["N", 0.3333, 0.1667, 0.1814], ["N", 0.5, 0.5, 0.1814], ["N", 0.6667, 0.8333, 0.1814], ["N", 0.5, 0.0, 0.1814], ["N", 0.6667, 0.3333, 0.1814], ["N", 0.8333, 0.6667, 0.1814], ["N", 0.8333, 0.1667, 0.1814], ["Ga", 0.0, 0.5, 0.2235], ["Ga", 0.1667, 0.8333, 0.2235], ["Ga", 0.0, 0.0, 0.2235], ["Ga", 0.1667, 0.3333, 0.2235], ["Ga", 0.3333, 0.6667, 0.2235], ["Ga", 0.3333, 0.1667, 0.2235], ["Ga", 0.5, 0.5, 0.2235], ["Ga", 0.6667, 0.8333, 0.2235], ["Ga", 0.5, 0.0, 0.2235], ["Ga", 0.6667, 0.3333, 0.2235], ["Ga", 0.8333, 0.6667, 0.2235], ["Ga", 0.8333, 0.1667, 0.2235], ["N", 0.1667, 0.6667, 0.2373], ["N", 0.3333, 1.0, 0.2373], ["N", 0.1667, 0.1667, 0.2373], ["N", 0.3333, 0.5, 0.2373], ["N", 0.5, 0.8333, 0.2373], ["N", 0.5, 0.3333, 0.2373], ["N", 0.6667, 0.6667, 0.2373], ["N", 0.8333, 1.0, 0.2373], ["N", 0.6667, 0.1667, 0.2373], ["N", 0.8333, 0.5, 0.2373], ["N", 0.0, 0.8333, 0.2373], ["N", 1.0, 0.3333, 0.2373], ["H", 0.3333, 1.0, 0.2592], ["H", 0.1667, 0.1667, 0.2592], ["H", 0.3333, 0.5, 0.2592], ["H", 0.5, 0.8333, 0.2592], ["H", 0.6667, 0.6667, 0.2592], ["H", 0.6667, 0.1667, 0.2592], ["H", 0.8333, 0.5, 0.2592], ["H", 0.0, 0.8333, 0.2592], ["H", 1.0, 0.3333, 0.2592], ["O", 0.6802, 0.1081, 0.8225], ["Si", 0.8328, 0.1764, 0.8376], ["O", 0.7853, 0.4525, 0.9178], ["Tm", 0.1882, 0.6772, 0.7311], ["O", 0.4746, 0.4882, 0.9625], ["O", 0.5565, 0.8736, 0.6787], ["O", 0.6415, 0.7408, 0.8218], ["O", 0.7007, 0.8267, 0.6406], ["O", 0.3841, 0.2031, 0.9597], ["O", 0.2286, 0.6205, 0.7764], ["Si", 0.3567, 0.0093, 0.7318], ["O", 0.0585, 0.6355, 0.9254], ["O", 0.2099, 0.511, 0.891], ["O", 0.9749, 0.2182, 0.7184], ["O", 0.7891, 0.0434, 0.8612], ["O", 0.8338, 0.9891, 0.6868], ["Tm", 0.0224, 0.5191, 0.8668], ["O", 0.737, 0.3614, 0.6442], ["O", 0.3809, 0.716, 0.6408], ["O", 0.0176, 0.5457, 0.6397], ["O", 0.2583, 0.895, 0.7643], ["Si", 0.0883, 0.2763, 0.8014], ["Tm", 0.9846, 0.8028, 0.9407], ["O", 0.6879, 0.846, 0.9602], ["Si", 0.3798, 0.3417, 0.9425], ["O", 0.3197, 0.8279, 0.9131], ["Tm", 0.5208, 0.1575, 0.8457], ["Si", 0.886, 0.6687, 0.7726], ["Si", 0.3829, 0.8884, 0.881], ["Si", 0.5202, 0.1723, 0.9503], ["O", 0.9067, 0.337, 0.6764], ["O", 0.5688, 0.5171, 0.6417], ["Si", 0.3723, 0.6067, 0.8811], ["O", 0.9654, 0.9777, 0.96], ["Si", 0.9647, 0.0752, 0.7088], ["O", 0.1287, 0.1929, 0.7797], ["Si", 0.9135, 0.3236, 0.713], ["O", 0.9784, 0.9839, 0.7327], ["O", 0.3024, 0.1217, 0.7375], ["O", 0.9445, 0.4477, 0.9646], ["O", 0.1785, 0.8312, 0.9609], ["O", 0.9837, 0.8175, 0.6871], ["Tm", 0.1144, 0.0091, 0.7662], ["Tm", 0.1182, 0.3214, 0.9157], ["O", 0.9547, 0.165, 0.8207], ["O", 0.9007, 0.8914, 0.8642], ["O", 0.4045, 0.7438, 0.7387], ["O", 0.2818, 0.6591, 0.959], ["Si", 0.5735, 0.54, 0.6759], ["O", 0.4435, 0.0902, 0.698], ["O", 0.9744, 0.8209, 0.7851], ["O", 0.1144, 0.136, 0.6875], ["O", 0.7479, 0.0863, 0.645], ["O", 0.6515, 0.3016, 0.9648], ["Si", 0.936, 0.7828, 0.8812], ["Si", 0.9265, 0.4666, 0.9313], ["O", 0.0996, 0.2606, 0.6393], ["Si", 0.4222, 0.7054, 0.6741], ["O", 0.0454, 0.1498, 0.8852], ["O", 0.4847, 0.623, 0.7782], ["O", 0.0733, 0.8992, 0.9006], ["Si", 0.3693, 0.3916, 0.8358], ["Si", 0.7135, 0.9423, 0.6628], ["O", 0.0143, 0.9845, 0.6408], ["O", 0.4951, 0.0422, 0.7513], ["O", 0.7226, 0.6017, 0.783], ["Si", 0.5978, 0.6121, 0.8], ["O", 0.8033, 0.659, 0.9627], ["Si", 0.6283, 0.3571, 0.9041], ["O", 0.8236, 0.9751, 0.9136], ["Si", 0.0781, 0.5393, 0.7946], ["Si", 0.8909, 0.4602, 0.6611], ["O", 0.2866, 0.6949, 0.6889], ["Si", 0.4015, 0.7034, 0.7712], ["Tm", 0.5853, 0.8865, 0.835], ["O", 0.6246, 0.3468, 0.8705], ["O", 0.8729, 0.5491, 0.6864], ["Tm", 0.3473, 0.2183, 0.6974], ["O", 0.9674, 0.579, 0.7795], ["O", 0.8698, 0.7017, 0.6383], ["O", 0.3477, 0.2442, 0.8484], ["O", 0.1115, 0.5827, 0.8272], ["O", 0.9594, 0.3701, 0.9114], ["O", 0.7469, 0.241, 0.7172], ["O", 0.2857, 0.1719, 0.6466], ["Si", 0.8593, 0.6724, 0.7025], ["O", 0.0233, 0.473, 0.725], ["O", 0.4086, 0.5149, 0.8596], ["Tm", 0.2223, 0.1052, 0.8814], ["O", 0.5317, 0.394, 0.6912], ["O", 0.4554, 0.5856, 0.6826], ["O", 0.8209, 0.717, 0.9073], ["O", 0.4834, 0.0495, 0.6425], ["O", 0.8862, 0.6702, 0.7363], ["O", 0.4846, 0.6628, 0.9064], ["Tm", 0.6332, 0.6456, 0.9314], ["Si", 0.1282, 0.1459, 0.6528], ["O", 0.5026, 0.4566, 0.8143], ["O", 0.2386, 0.8788, 0.7119], ["O", 0.9601, 0.6719, 0.8653], ["O", 0.0321, 0.377, 0.7886], ["O", 0.5402, 0.1917, 0.9161], ["O", 0.2234, 0.3686, 0.8224], ["O", 0.5415, 0.9958, 0.8718], ["O", 0.1509, 0.8517, 0.6422], ["O", 0.8444, 0.132, 0.9603], ["O", 0.5376, 0.4193, 0.9206], ["Si", 0.4113, 0.9653, 0.7812], ["O", 0.3148, 0.9799, 0.8691], ["Tm", 0.6519, 0.1863, 0.6767], ["Si", 0.2211, 0.7364, 0.9395], ["Si", 0.8912, 0.0152, 0.881], ["O", 0.4834, 0.0222, 0.962], ["O", 0.8795, 0.3216, 0.8522], ["O", 0.7135, 0.6592, 0.6922], ["Tm", 0.3274, 0.8936, 0.6704], ["Si", 0.9988, 0.8295, 0.6529], ["O", 0.3763, 0.7463, 0.8644], ["Si", 0.8269, 0.988, 0.9482], ["O", 0.4563, 0.8465, 0.7926], ["O", 0.2187, 0.3249, 0.9582], ["O", 0.2871, 0.2663, 0.9135], ["O", 0.4164, 0.0561, 0.8077]]}, "definitions": "The barrier for holes is the channel's valence edge less the insulator's, and that for electrons is the insulator's conduction edge less the channel's. By our own rule, the glass's valence edge passes over one filled level for every 20 anions, which in oxides usually puts it 0.2 to 0.7 eV under the highest, and with nitrogen can put it further. Its conduction edge passes over up to as many empty levels that are spread over fewer than ten atoms.", "run_times": ["r²SCAN and HSE06 on the channel's crystal in our DFT code (4 atoms): 11 s on 16 vCPUs (Intel Xeon).", "melt, quench and vibrations of the glass with PET-MAD, 6 runs (114 atoms): 1,681 to 2,098 s each on 4 vCPUs (AMD EPYC, Intel Xeon).", "r²SCAN relaxation of the glass in our DFT code, 6 runs (114 atoms): 259 to 914 s each on 16 vCPUs (AMD EPYC, Intel Xeon).", "levels of the glass in our DFT code, once with HSE06 and twice with dielectric-dependent PBE0, 6 runs (114 atoms): 216 to 539 s each on 16 vCPUs (AMD EPYC, Intel Xeon).", "melt and quench of the insulator on the channel with PET-MAD, 10 runs (291 atoms): 1,097 to 1,828 s each on 16 vCPUs (AMD EPYC, Intel Xeon).", "r²SCAN relaxation of the stack in our DFT code, 10 runs (381 atoms): 463 to 1,417 s each on 16 vCPUs (AMD EPYC, Intel Xeon)."]}